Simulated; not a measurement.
{"molecule": "SiCl3(hfac)", "what": "The cross section and rate for the ionisation of trichloro(hexafluoroacetylacetonato)silane by electrons, with its polarisability, in the gas", "formula": "C5HCl3F6O2Si", "ligands": {"hfac": "hexafluoroacetylacetonato"}, "about": "Each species is calculated as one molecule in vacuum, in its lowest form found. Molecules are chosen to fill series, and some have never been made.", "series": ["The ions of MCl3(hfac), in the gas", "The ions of Si(hfac)X3, in the gas", "The ions of SiCl3X, in the gas"], "method": {"structure": "The lowest form found of the neutral, a singlet, from starts that the learned potential OrbMol-v2 proposed. It was relaxed in ωB97X-D3(BJ), in PySCF.", "cross_section": "The binary-encounter-Bethe (BEB) model of Kim and Rudd (Phys. Rev. A 50, 3954), a formula with no fitted constant, on the binding and kinetic energies of Hartree–Fock orbitals from PySCF 2.15.1. Those are in def2-TZVP. The level with the largest share (47%) of the orbital that ωB97X-D3(BJ)'s ion lacks is moved to ωB97M-V's vertical ionisation energy, as is any that lies above that, and the others keep Hartree–Fock's energies, which are often too deep. The rates depend strongly on those levels, so they're rougher than the peak. It's the total over all the ions that a collision gives, but leaves out excitation followed by autoionisation. Orbitals of like energies are listed together. Atoms beyond Ne have that basis uncontracted, and SBKJC core potentials, after Huo and Kim (Chem. Phys. Lett. 319, 576). Ionisation from those cores is left out.", "on_G₀W₀'s_levels": "The same sum, on ωB97X-D3(BJ)'s orbitals in that basis, with their binding energies from PySCF's G₀W₀ (density-fitted, by analytic continuation), and with no level moved. Each estimates a band of the photoelectron spectrum, without spin–orbit coupling, though beyond about 20 eV a real band often breaks up into satellites. Levels that DFT puts deeper than 40 eV only keep DFT's energies, and are marked so. A level's make-up is Löwdin's, in the free atoms' orbitals.", "dipole_and_polarisability": "ωB97M-V without its VV10 term, in PySCF, with all electrons in x2c-TZVPPall and diffuse functions. The polarisability is the electronic part alone, from the dipole in small static fields."}, "checks_against_measurements": ["On 13 measured peak cross sections of main-group molecules (etchants, CO2 and halides of Si, Ga, Ge and Sn), BEB on Hartree–Fock's levels is off by a mean of 1.54 Å² (20.6%), and it misses the limits that were set beforehand (20% in values, 50% in their differences, and 85% of those with the right sign). Its mean signed error is -9.8%, and its largest is 3.71 Å². Its differences between related molecules are 38% off, and 10 of the 11 that are clearly not zero have the right sign. On those 13, BEB on G₀W₀'s levels is off by 22.7%, and misses the limits too. On 7 more (alcohols, oxides of nitrogen and C2H2), which are too few to judge, the two are off by 12.5% and 20.6%, or 16.1% and 19.5% with a rough value for SiMe4.", "The rates, and the cross sections away from the peak, aren't checked.", "On 240 measured photoelectron bands up to 20 eV, of 50 small closed-shell molecules with no metal (matched in order), G₀W₀ is off by a mean of 0.24 eV (1.6%) and at most 1.0 eV, which passes the limit of 3% that was set beforehand. On 58 measured first bands of closed shells, many with heavy atoms, G₀W₀ is off by a mean of 0.15 eV (1.3%) and at most 0.5 eV, which passes the limit of 3% that was set beforehand. Radicals' aren't checked.", "On 16 measured polarisabilities (of hydrides, halides, three metallocenes and OsO4), ωB97M-V is off by a mean of 0.31 Å³ (3.6%), which passes the limit of 6% that was set beforehand, as do its trends. It had no case like this one, so this counts as unchecked."], "vertical_ionisation_energy_eV": {"ωB97M-V": 10.78, "PBE0-D3(BJ)": 10.5, "r²SCAN-D4": 10.1, "B2GP-PLYP-D3(BJ)": 10.94}, "Hartree–Fock_orbitals_[binding_eV,kinetic_eV,electrons]": [[11.7, 39.5, 2], [12.9, 25.6, 2], [13.1, 39.7, 2], [13.2, 49.4, 2, "moved to the ionisation energy"], [13.4, 27.1, 2], [14.0, 26.9, 2], [14.2, 24.3, 4], [15.1, 45.0, 2], [15.8, 33.1, 2], [16.4, 41.1, 4], [17.2, 57.8, 2], [17.7, 69.3, 2], [18.0, 39.3, 2], [18.4, 94.3, 4], [18.9, 70.8, 4], [18.9, 87.4, 6], [19.2, 64.3, 2], [20.1, 68.3, 4], [20.1, 82.1, 6], [21.6, 62.9, 2], [23.0, 69.3, 4], [23.2, 74.8, 4], [23.4, 63.9, 2], [24.3, 60.3, 2], [25.5, 67.7, 2], [27.6, 69.2, 2], [28.9, 62.0, 2], [30.5, 15.4, 4], [31.0, 44.1, 2], [31.8, 17.7, 2], [39.8, 71.0, 4], [45.2, 105.0, 8], [47.8, 91.1, 4], [309.3, 435.9, 6], [314.1, 436.5, 4], [561.3, 794.4, 4], [717.5, 1013.4, 12]], "BEB_cross_section_Å²": {"12 eV": 0.123, "15 eV": 1.2, "20 eV": 4.79, "30 eV": 12.5, "50 eV": 20.9, "70 eV": 24.0, "100 eV": 24.9, "200 eV": 21.6, "500 eV": 13.6, "1000 eV": 8.51}, "its_peak": {"eV": 96, "Å²": 24.9}, "BEB_rate_coefficient_for_Maxwellian_electrons_m³_per_s": {"kT = 2 eV": {"value": 1.8e-16, "with_the_methods'_highest_and_lowest_ionisation_energies": [1.7e-16, 2.1e-16]}, "kT = 3 eV": {"value": 2e-15, "with_the_methods'_highest_and_lowest_ionisation_energies": [2e-15, 2.2e-15]}, "kT = 5 eV": {"value": 1.8e-14, "with_the_methods'_highest_and_lowest_ionisation_energies": [1.8e-14, 1.9e-14]}, "kT = 10 eV": {"value": 1.2e-13, "with_the_methods'_highest_and_lowest_ionisation_energies": [1.2e-13, 1.2e-13]}}, "on_G₀W₀'s_levels": {"G₀W₀_levels_[binding_eV,kinetic_eV,electrons,make-up]": [[11.2, 59.0, 2, "51% O 2p, 35% C 2p"], [11.3, 54.0, 2, "44% C 2p, 43% O 2p"], [12.2, 25.7, 2, "98% Cl 3p"], [12.3, 31.6, 2, "85% Cl 3p"], [12.6, 25.5, 2, "97% Cl 3p"], [13.1, 30.9, 2, "82% Cl 3p"], [13.2, 24.5, 2, "95% Cl 3p"], [13.4, 29.3, 2, "79% Cl 3p"], [13.6, 44.2, 2, "48% Cl 3p, 30% O 2p"], [14.7, 44.5, 2, "39% Cl 3p, 30% O 2p"], [15.0, 54.0, 2, "33% Cl 3p, 31% F 2p"], [15.5, 68.6, 2, "56% F 2p"], [15.6, 61.4, 2, "42% F 2p, 22% Cl 3p"], [15.6, 79.7, 4, "68% F 2p"], [15.7, 89.5, 2, "87% F 2p"], [16.3, 82.6, 8, "80% F 2p"], [16.9, 70.4, 4, "62% F 2p"], [17.3, 55.8, 2, "37% O 2p, 20% C 2p"], [17.3, 61.2, 4, "52% F 2p"], [17.4, 83.2, 4, "94% F 2p"], [17.9, 40.0, 2, "20% C 2p, 20% O 2p"], [18.9, 59.9, 2, "44% C 2p, 33% F 2p"], [20.8, 75.3, 8, "70% F 2p"], [20.9, 53.9, 2, "36% C 2p, 32% F 2p"], [21.6, 60.1, 2, "35% F 2p, 31% C 2p"], [22.7, 70.2, 2, "42% F 2p"], [24.3, 70.9, 2, "35% F 2p, 22% C 2s"], [25.2, 61.9, 2, "32% C 2p, 27% C 2s"], [25.8, 15.9, 2, "82% Cl 3s"], [26.2, 31.5, 4, "45% Cl 3s, 22% C 2s"], [27.0, 15.2, 2, "67% Cl 3s"], [33.7, 71.5, 4, "57% O 2s"], [38.7, 105.4, 8, "82% F 2s"], [40.2, 89.4, 4, "68% F 2s, 21% C 2s", "DFT's"], [282.9, 435.4, 6, "99% C 1s", "DFT's"], [287.3, 435.9, 4, "100% C 1s", "DFT's"], [524.7, 793.7, 4, "100% O 1s", "DFT's"], [675.5, 1012.8, 12, "100% F 1s", "DFT's"]], "BEB_cross_section_Å²": {"12 eV": 0.106, "15 eV": 1.7, "20 eV": 6.59, "30 eV": 15.7, "50 eV": 25.0, "70 eV": 28.2, "100 eV": 28.9, "200 eV": 24.8, "500 eV": 15.5, "1000 eV": 9.64}, "its_peak": {"eV": 92, "Å²": 29.0}, "BEB_rate_coefficient_for_Maxwellian_electrons_m³_per_s": {"kT = 2 eV": 2.4e-16, "kT = 3 eV": 2.7e-15, "kT = 5 eV": 2.3e-14, "kT = 10 eV": 1.5e-13}, "agreement": "Its first level, at 11.18 eV, is 4% above ωB97M-V's vertical ionisation energy. Its peak is 16% above that on Hartree–Fock's levels, and its rate at kT = 3 eV is 35% above theirs."}, "in_ωB97M-V": {"dipole_moment_D": 0.91, "mean_polarisability_Å³": 19.8}, "atoms_in_ωB97X-D3(BJ)_Å": "Si 0.000 0.000 0.000; Cl 0.270 -1.737 -0.960; Cl -1.924 0.121 0.596; Cl 1.197 0.199 1.609; F 0.746 4.741 -0.722; C 0.051 3.597 -0.782; F -0.665 3.481 0.351; F -0.809 3.680 -1.806; C 0.962 2.381 -0.942; O 0.262 1.245 -1.041; C 2.298 2.500 -1.007; C 3.201 1.346 -1.185; C 4.690 1.728 -1.417; F 4.801 2.473 -2.533; F 5.136 2.468 -0.383; F 5.462 0.655 -1.538; O 2.878 0.184 -1.168; H 2.731 3.499 -0.955", "run_times": ["ωB97X-D3(BJ) relaxations of a neutral species, with its vibrations, and its single points in four functionals and with spin–orbit coupling, and its ions at that structure, its Hartree–Fock orbitals and its dipole in small fields, in PySCF (18 atoms): 2,993 s on 16 vCPUs (AMD EPYC).", "ωB97X-D3(BJ) single points of a neutral and its cation, with the neutral's Hartree–Fock orbitals and G0W0 levels, in PySCF (18 atoms): 1,468 s on 32 vCPUs (AMD EPYC)."]}